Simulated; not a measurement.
{"formula": "Rh5GaAl4", "space_group": "P4/mmm", "property": "relaxed structure and formation energy", "method": {"name": "r²SCAN", "program": "dft", "known_error": "On alloys and other crystals with few anions or none in our tests, it missed measured formation enthalpies by 0.05 eV per atom and volumes by 1.5% on average. Its competing phases and elements may have used any of our builds. Put on one zero, their energies agreed within 0.13 meV per atom in nine of ten, but about one magnetic run in fifty ended in another state."}, "notes": ["A learned potential took the relaxation's first steps, and DFT finished it. No distortion of lower symmetry was looked for, except any that an order of spins or orbitals brings, so the crystal may be unstable against one.", "The hull is built from a list of measured and predicted phases of these elements, in the same method. Most of those were relaxed by a learned potential and then loosely by DFT, which in a few left the potential's cell as it was.", "In our tests the cohesive energies of 22 transition metals missed by 0.4 eV per atom on average, and a compound carries its elements' errors in proportion.", "The states at the Fermi level are averaged over about 0.1 eV.", "A label such as Rh1 counts that element's sites, in the structure's order.", "The formation energy is relative to fcc Rh, α-Ga and fcc Al.", "Our list of phases has no other structure of this formula, so none was compared."], "structure": {"cell": {"a": 2.982, "c": 14.911}, "sites": [["Rh", "1a", 0, 0, 0], ["Rh", "2g", 0, 0, 0.1995], ["Rh", "2g", 0, 0, 0.3991], ["Ga", "1d", 0.5, 0.5, 0.5], ["Al", "2h", 0.5, 0.5, 0.0998], ["Al", "2h", 0.5, 0.5, 0.2991]], "relaxed_in": "r²SCAN", "before_relaxation": {"source": "a calculated one from the Alexandria database", "space_group": "P4/mmm", "cell": {"a": 3.007, "c": 15.059}, "sites": [["Rh", "1a", 0, 0, 0], ["Rh", "2g", 0, 0, 0.1992], ["Rh", "2g", 0, 0, 0.3986], ["Ga", "1d", 0.5, 0.5, 0.5], ["Al", "2h", 0.5, 0.5, 0.0996], ["Al", "2h", 0.5, 0.5, 0.2987]]}}, "values": {"formation_energy_eV_per_atom": -1.078, "energy_above_hull_meV_per_atom": 0, "cohesive_energy_eV_per_atom": 5.52, "band_gap_eV": 0.0, "states_at_fermi_level_per_eV_per_atom": 0.21, "unenhanced_sommerfeld_coefficient_mJ_per_K2_per_mol_of_atoms": 0.5, "density_g_per_cm3": 8.67, "volume_Å3_per_atom": 13.26, "magnetic_order": "none", "dimensions_of_bonding": 3, "is_polar": false, "nearest_neighbours_Å": {"Rh–Al": 2.58, "Rh–Ga": 2.59}, "neighbours": {"Rh1": "8 Al at 2.58 Å and 6 Rh at 2.98 Å", "Rh2": "8 Al at 2.58 Å and 6 Rh at 2.98 Å", "Rh3": "4 Al at 2.58 Å, 4 Ga at 2.59 Å and 6 Rh (5 at 2.98 and 1 at 3.01 Å)", "Ga": "8 Rh at 2.59 Å, 4 Ga at 2.98 Å and 2 Al at 3.00 Å", "Al1": "8 Rh at 2.58 Å and 6 Al (1 at 2.97 and 5 at 2.98 Å)", "Al2": "8 Rh at 2.58 Å, 5 Al (1 at 2.97 and 4 at 2.98 Å) and 1 Ga at 3.00 Å"}, "lowest_mixture_of_other_formulas": [{"formula": "RhAl", "space_group": "Pm-3m", "share_of_atoms": 0.6, "formation_energy_eV_per_atom": -1.167, "structure_is_from": "the Materials Project"}, {"formula": "Rh2GaAl", "space_group": "P4/mmm", "share_of_atoms": 0.4, "formation_energy_eV_per_atom": -0.947, "structure_is_by_analogy": true}], "energy_above_that_mixture_meV_per_atom": 0}, "notes_on_the_results": {"notes": ["The relaxed crystal is itself among the listed phases, one from Alexandria.", "No lower state came from starting with parallel spins.", "Its electrons could fill whole bands, but these overlap the next by at least 1.35 eV."]}, "run_times": {"relaxation_and_ground_state": ["The learned potential PET-MAD, first guess at the structure, which DFT may not use (10 atoms): 14 s on 4 vCPUs (AMD EPYC).", "r²SCAN single point, 5 runs (10 atoms): from 8 s (288 k-points, light settings) to 21 s (64 k-points, spin-polarised) on 4 vCPUs (AMD EPYC), summing to 76 s.", "r²SCAN relaxation, 2 runs (10 atoms): 6 s (324 k-points, 4 steps) and 12 s (676 k-points, 5 steps) on 16 vCPUs (AMD EPYC).", "r²SCAN single point with band energies (10 atoms, 507 k-points, bands at 169 k-points): 9 s on 16 vCPUs (AMD EPYC).", "Together these used 13 vCPU-minutes."]}}